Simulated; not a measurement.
{"formula": "CaAl4S7", "space_group": "Pmn2_1", "property": "refractive index and optical absorption", "method": {"name": "r²SCAN by independent particles, moved to HSE06's gap, without excitons, local fields, phonons or spin–orbit coupling", "program": "dft", "known_error": "In our tests on 54 crystals with direct gaps over 1.2 eV, it missed the refractive index measured below the gap by 3% on average, while Abbe numbers were about a quarter too high, and absorption near the edge was often only half the measured."}, "notes": ["The remaining notes are on the crystal's structure and ground state.", "The gap in r²SCAN is typically 20 to 30% too narrow, by our tests."], "values": {"refractive_index_at_long_wavelengths": 2.07, "electronic_permittivity": 4.28, "refractive_index_at_589_nm": 2.13, "refractive_index_at_589_nm_by_polarisation": {"along a": 2.15, "along b": 2.12, "along c": 2.12}, "birefringence_at_long_wavelengths": 0.03, "birefringence_at_589_nm": 0.034, "abbe_number": 24, "onset_of_direct_absorption_at_1_per_μm_eV": 4.83, "onset_above_band_gap_eV": 0.31, "onset_of_direct_absorption_at_10_per_μm_eV": 5.16, "direct_absorption_at_589_nm_per_μm": 0, "efficiency_of_an_ideal_solar_cell_0.5_μm_thick_by_direct_absorption_percent": 0.0}, "structure": {"cell": {"a": 15.119, "b": 6.263, "c": 6.065}, "sites": [["Ca", "2a", 0, 0.0793, 0], ["Al", "4b", 0.1203, 0.6522, 0.2228], ["Al", "4b", 0.2493, 0.8352, 0.7341], ["S", "2a", 0, 0.812, 0.3603], ["S", "4b", 0.1184, 0.7286, 0.8612], ["S", "4b", 0.1191, 0.3064, 0.3114], ["S", "4b", 0.2448, 0.8176, 0.3543]], "relaxed_in": "r²SCAN", "starting_structure": "a guess, made by putting other elements into another crystal's structure, and relaxing or resizing it with learned potentials"}, "ground_state": {"method": "r²SCAN", "program": "dft", "energy_above_hull_meV_per_atom": 53, "magnetic_order": "none"}, "notes_on_the_results": {"notes": ["Every transition is moved up by 0.61 eV, which makes the least direct gap 4.53 eV, as in HSE06. That is also its band gap, to within 0.02 eV.", "The transition across r²SCAN's least direct gap, at Γ, is weak: its Kane energy 2|p|²/m is 0.03 eV, as a mean over polarisations (0.00 along a, 0.00 along b and 0.10 along c). That is summed over the 2 transitions within about 0.03 eV of the lowest. The first transition at that point whose mean Kane energy is 1 eV or more lies 0.33 eV higher.", "Some polarisation reaches 1 per μm at 4.81 eV, and at 4.95 eV all of them do, a spread of 0.14 eV. By axis, it is first reached at 4.81 eV along a, 4.95 eV along b and 4.86 eV along c.", "Up to 12 eV, the mean ε₂, smoothed, has a peak of 8.9 at 7.5 eV.", "The onsets share the error of HSE06's gap. In our tests on crystals other than halides to which it gave 4 to 6 eV, HSE06 missed 14 measured band gaps by 0.4 eV on average, nearly always too narrow, and 28 edges of absorption by as much, either way."]}, "run_times": {"this_property": ["HSE06 single point with band energies (24 atoms, 12 k-points, bands at 8 k-points): 52 s on 16 vCPUs (AMD EPYC).", "r²SCAN single point with independent-particle optics, 2 runs (24 atoms, 32 k-points): 44 s (1 k-point for the optics, 64 empty bands) and 14 min (116 empty bands) on 4 vCPUs (AMD EPYC).", "Together these used 72 vCPU-minutes."]}}